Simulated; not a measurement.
{"formula": "Cs2Np2VSe6", "space_group": "C2/m", "property": "band gap", "method": {"name": "HSE06, without phonons or spin–orbit coupling", "program": "dft", "known_error": "We have no test on such magnets, and in our tests on four magnetic dioxides of actinides HSE06 missed the measured gap by 0.3 eV on average."}, "notes": ["The least direct gap is taken within one spin.", "HSE06's band edges were sought on its k-mesh, at points where the ground state's bands lie at or near their edges, and where its own levels pointed to a narrower gap. So a place that symmetry doesn't fix is usually taken from those bands, and is only rough.", "HSE06 can open a false gap in a magnetic chalcogenide, pnictide or intermetallic compound of V, Cr, Fe, Co or Ni that is really a metal, or make a real gap far too wide: in one of our tests three times the measured one.", "Spin–orbit coupling, which is left out, splits a partly filled f shell, and may change this gap markedly.", "Coordinates of k are in the reciprocal axes of the conventional cell.", "The remaining notes are on the crystal's structure and ground state.", "A partly filled 5f shell has several states in r²SCAN, and a calculation can end in one that is up to 0.1 eV per atom above the lowest, with another gap and another ranking of the magnetic orders.", "The ground state's moments on neptunium are the spins alone, without the orbital moments that spin–orbit coupling brings. The real moments on neptunium, and their order, may be quite different, or they may vanish.", "r²SCAN puts the filled 5f levels of neptunium too high and the empty ones too low, so the real gap may be much wider than r²SCAN's.", "r²SCAN+rVV10 can choose the wrong magnetic order, or give one to a crystal that really has none."], "caution": "The crystal's structure or ground state is in some doubt; see the notes after the results.", "values": {"band_gap_eV": 1.41, "gap_type": "indirect", "valence_top_at": "near k = (0.33, 0.33, 0.33)", "conduction_bottom_at": "Γ", "least_direct_gap_eV": 1.45, "least_direct_gap_at": "Γ", "band_gap_with_spin_orbit_eV": null}, "structure": {"cell": {"a": 7.016, "b": 12.035, "c": 8.832, "beta": 105.71}, "sites": [["Cs", "4g", 0, 0.1693, 0], ["Np", "4h", 0, 0.3326, 0.5], ["V", "2c", 0, 0, 0.5], ["Se", "4i", 0.2558, 0, 0.3208], ["Se", "8j", 0.2221, 0.1577, 0.6812]], "relaxed_in": "r²SCAN+rVV10", "starting_structure": "a calculated one from the Alexandria database"}, "ground_state": {"method": "r²SCAN+rVV10", "program": "dft", "energy_above_hull_meV_per_atom": 39, "band_gap_eV": 0.42, "band_gap_with_spin_orbit_eV": 0.36, "magnetic_order": "ferromagnetic", "kind_of_order_is_decided_in_this_method": false}, "notes_on_the_results": {"notes": ["Both edges belong to the majority spin.", "HSE06 with spin–orbit coupling isn't set up here for magnets. The change that the coupling makes in r²SCAN+rVV10 would leave a gap of 1.35 eV, but what it does to this partly filled shell there needn't hold in HSE06.", "The remaining notes are on the crystal's structure and ground state.", "The magnetic order is undecided, since the lowest states are too close to rank with confidence."]}, "run_times": {"this_property": ["HSE06 single point with band energies, 2 runs (11 atoms, 3×3×3 k-mesh, bands at 6 k-points, spin-polarised): 7.1 to 66 min each on 16 vCPUs (Intel Xeon).", "PBEsol+U single point, 2 runs (11 atoms, 8 k-points, spin-polarised): 12 to 60 s each on 4 vCPUs.", "PBEsol+U search for the lowest filling of the orbitals (11 atoms, 8 k-points, spin-polarised, light settings): 62 s on 4 vCPUs (Intel Xeon).", "Together these used 20 vCPU-hours."]}}